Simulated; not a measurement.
{"series": "Loss of SiMe3 from MH(SiMe3) as a radical, in the gas", "what_changes": "the central atom, M", "about": "These values are gathered from the members' own records, and the series may have further members that aren't given here. A pair of members is compared in the methods that have both. The methods disagree on it if two put it in opposite orders, each by more than any stated margin, and it's otherwise too close to tell if one is within that margin. Signs are counted likewise. A percentage is null where the mean size is within the margin. Agreement between methods doesn't show that they're right.", "quantities": [{"quantity": "the reaction's enthalpy at 298 K, in kJ/mol", "methods_and_checks": ["Single points, in Gaussian bases, on PBE0-D3(BJ) structures, with shared vibrational and spin–orbit terms. CCSD(T) is in a triple-zeta basis, with MP2's correction to quadruple zeta. A member may never have been made. The check that follows covers only the members that are marked as within it. On 36 measured main-group bond enthalpies (nearly all to H, halogens or alkyls, and none of them to Ga or In), ωB97M-V is off by a mean of 10 kJ/mol (3.1%), and passes the marks that were set beforehand."], "members": [{"member": "ZnH(SiMe3)", "note": "It's within the check.", "ωB97M-V": 285.7, "PBE0-D3(BJ)": 267.4, "r²SCAN-D4": 261.2, "ωB97M(2)": 285.4, "CCSD(T)": 293.0}, {"member": "SeH(SiMe3)", "note": "It's within the check.", "ωB97M-V": 345.9, "PBE0-D3(BJ)": 338.3, "r²SCAN-D4": 332.2, "ωB97M(2)": 351.3, "CCSD(T)": 346.0}, {"member": "TeH(SiMe3)", "note": "It's within the check. TeH has a degenerate ground state, whose spin–orbit lowering (about 22 kJ/mol to first order) is treated only roughly, and may be missed in part or wholly. Every method shares that error.", "ωB97M-V": 284.6, "PBE0-D3(BJ)": 280.0, "r²SCAN-D4": 269.7, "ωB97M(2)": 290.8, "CCSD(T)": 285.5}], "agreement": {"margin": 4.0, "all methods": {"on_each_member's_sign": {"agree": 3, "disagree": 0}, "on_each_pair's_order": {"agree": 2, "disagree": 1}}, "PBE0-D3(BJ) against ωB97M-V": {"on_each_member's_sign": {"agree": 3, "disagree": 0}, "on_each_pair's_order": {"agree": 2, "disagree": 0, "too_close_to_tell": 1}, "mean_difference": -10.2, "mean_absolute_difference_as_percent_of_the_mean_size": 3.3, "mean_absolute_difference_in_changes_between_members_as_percent_of_their_mean_size": 22.3}, "r²SCAN-D4 against ωB97M-V": {"on_each_member's_sign": {"agree": 3, "disagree": 0}, "on_each_pair's_order": {"agree": 2, "disagree": 0, "too_close_to_tell": 1}, "mean_difference": -17.7, "mean_absolute_difference_as_percent_of_the_mean_size": 5.8, "mean_absolute_difference_in_changes_between_members_as_percent_of_their_mean_size": 17.6}, "ωB97M(2) against ωB97M-V": {"on_each_member's_sign": {"agree": 3, "disagree": 0}, "on_each_pair's_order": {"agree": 2, "disagree": 0, "too_close_to_tell": 1}, "mean_difference": 3.77, "mean_absolute_difference_as_percent_of_the_mean_size": 1.3, "mean_absolute_difference_in_changes_between_members_as_percent_of_their_mean_size": 10.6}, "CCSD(T) against ωB97M-V": {"on_each_member's_sign": {"agree": 3, "disagree": 0}, "on_each_pair's_order": {"agree": 2, "disagree": 0, "too_close_to_tell": 1}, "mean_difference": 2.77, "mean_absolute_difference_as_percent_of_the_mean_size": 0.9, "mean_absolute_difference_in_changes_between_members_as_percent_of_their_mean_size": 11.7}}}, {"quantity": "the length of the bond that breaks, in Å", "methods_and_checks": ["Relaxed in PBE0-D3(BJ), in the DFT code. On 33 measured gas-phase bond lengths, PBE0-D3(BJ) is off by a mean of 0.009 Å (0.5%), and passes the marks that were set beforehand."], "members": [{"member": "ZnH(SiMe3)", "PBE0-D3(BJ)": 2.376}, {"member": "SeH(SiMe3)", "PBE0-D3(BJ)": 2.299}, {"member": "TeH(SiMe3)", "PBE0-D3(BJ)": 2.519}]}]}